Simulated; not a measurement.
{"formula": "Mo2SeS3", "space_group": "P3m1", "property": "core-level binding energy in X-ray photoemission", "of": {"line": "Se 3d5/2"}, "method": {"name": "HSE06 without the valence electrons' spin–orbit coupling, with a core electron taken out of one atom in a supercell of 54 atoms, and the valence electrons relaxed (ΔSCF)", "program": "dft", "known_error": "In our tests without moments, this calculation in HSE06 put 15 measured lines of elements past Ti too low by 0.4 to 2.8 eV, so only differences between one element's crystals should be set against measurements."}, "notes": ["The hole leaves the supercell charged. The DFT code adds 0.13 eV for its periodic images, with the electrons' permittivity of 6.1 to 15.1 that it gives in r²SCAN.", "Counted from the valence band's top, an energy tells as much of that top as of the atom's charge, and a spectrum that is counted from the Fermi level would lie higher.", "The energies are the calculation's own, with no measured line to set their scale. In the supercell, the DFT code's search for a lower state of the electrons was off. Satellites, vibrations and surfaces are left out."], "caution": "The crystal's structure or ground state is in some doubt; see the notes after the results.", "values": {"binding_energy_from_the_valence_band_top_eV": 53.33, "counted_from": "the valence band's top"}, "structure": {"cell": {"a": 3.205, "c": 12.595}, "sites": [["Mo", "1a", 0, 0, 0], ["Mo", "1b", "1/3", "2/3", 0.4899], ["Se", "1a", 0, 0, 0.6252], ["S", "1a", 0, 0, 0.3682], ["S", "1b", "1/3", "2/3", 0.1228], ["S", "1b", "1/3", "2/3", 0.8773]], "relaxed_in": "r²SCAN+rVV10", "starting_structure": "a calculated one from the Materials Project"}, "ground_state": {"method": "r²SCAN+rVV10", "program": "dft", "energy_above_hull_meV_per_atom": 7, "magnetic_order": "none"}, "notes_on_the_results": {"notes": ["The same calculation in plain r²SCAN gives 54.52 eV. Part of that difference is the core's own, and alike in all of the element's crystals.", "The remaining notes are on the crystal's structure and ground state.", "An estimate puts this formula's other structure higher. It rests on a stored DFT result in the DFT code's r²SCAN, shifted by a fit to the scale of the DFT code's r²SCAN+rVV10. Only the shift depends on a structure that a learned potential relaxed.", "At its size, the gap in r²SCAN+rVV10 is typically 20 to 40% too narrow, by our tests, and can be under half the real one."]}, "run_times": {"this_property": ["HSE06 single point (6 atoms, 98 k-points): 12 s on 16 vCPUs (AMD EPYC).", "r²SCAN DFPT permittivity and Born charges with their ground state (6 atoms, 363 k-points, further k-points of its own for the field's response): 16 s on 16 vCPUs (AMD EPYC).", "pydefect, image-charge correction: 2 s on 4 vCPUs (AMD EPYC).", "HSE06 ΔSCF core-level binding energy from a ground state and a spin-polarised core-hole run (54 atoms, 9 k-points): 32 min on 16 vCPUs (AMD EPYC).", "r²SCAN+rVV10 single point (6 atoms, 81 k-points): 9 s on 4 vCPUs (AMD EPYC).", "r²SCAN single point (6 atoms, 81 k-points): 10 s on 4 vCPUs (AMD EPYC).", "r²SCAN ΔSCF core-level binding energy from a ground state and a spin-polarised core-hole run (54 atoms, 9 k-points): 85 s on 16 vCPUs (AMD EPYC).", "Together these used 9.0 vCPU-hours."]}}